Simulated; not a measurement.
{"material": "amorphous SiO₂/largely crystalline HfO₂ with an oxide layer of Sn, at 10.9×10¹⁴ cations/cm²", "family": "thinner and thicker dipole layers between amorphous silica and largely crystalline hafnia", "design": {"dopant": "Sn", "codopant": null, "share": 50, "cations": 12}, "added_cations_1e14_per_cm2": {"Sn": 10.88}, "method": "Learned potentials made this structure. NEP89 quenched the two films, and PET-MAD relaxed them, and then, with every mass set to 25 u, melted the middle of the stack at 5000 K, held it at 3200 K for 4.5 ps, cooled it to 1400 K in 9 ps and then to 100 K, and relaxed it. r²SCAN at 500 eV (PAW, Γ point, dipole correction) then relaxed it for up to 12 steps, towards 0.12 eV/Å. Atoms tagged 0 stayed where the potentials put them, and those tagged 2 moved as one body. The undoped stacks' and crystalline oxides' values were calculated beforehand in the DFT code, with the same PAW files. A threshold shift is the vacuum step of a blank, which is the same stack with a layer of HfO₂, less this stack's. The blank's layer has as many cations as this one. What HSE06 adds to the blank is taken from a blank with eight. No cell was tested for whether bonds still join the silica to the hafnia.", "check_against_measurements": "At this dose the method failed its check. With La, Al and Y, mean shifts from the blank were 0.37 V off, where predicting no shift gives 0.29, though the three came out in the measured order. From the stack with no layer, which wasn't the check's zero, they were 0.20 V off. The measured values were interpolated or scaled from other doses, and the other elements and quantities are unchecked at this one. No measured shift was compared for Sn.", "limits": "There is no silicon channel, gate metal or fixed charge, and the layer was put at the interface by hand. The potentials have no explicit long-range electrostatics. PET-MAD's energies favour large dipoles more than r²SCAN's do, so it probably exaggerates differences between layers. The slab's free faces can set its gap. The melt's height is fixed by an assumed volume for each oxide, which the added thickness mostly repeats.", "note": "This is one small glass. Its step scatters from glass to glass by 0.6 to 1.2 V, depending on the layer, so only the mean of many is a prediction. A state's shares are as the DFT code divides it among the atoms, and another division would give other shares.", "zero_of_the_shifts": "The blank only adds HfO₂ to HfO₂, which should shift nothing, yet its vacuum step lies 0.41 ± 0.05 V from that of the stack with no layer, for an unknown cause. So the zero of these shifts is unsure by about that much, and those from the blank were mostly more negative than the measured ones.", "threshold_shift_of_all_cells_V": {"mean": 0.073, "standard_error": 0.07, "cells": 122, "mean_from_the_stack_with_no_layer": 0.473}, "r2SCAN": {"vacuum_step_hafnia_less_silica_eV": -0.879, "slab_gap_eV": 2.517, "highest_filled_state_shares": {"O": 0.95, "Si": 0.0, "Hf": 0.04, "Sn": 0.0}, "lowest_empty_state_shares": {"O": 0.59, "Si": 0.04, "Hf": 0.02, "Sn": 0.36}, "threshold_shift_V": -0.468, "largest_force_left_eV_per_angstrom": 0.074, "dopants": {"Sn": {"effective_coordination_number": 4.69, "oxygen_bond_angstrom": 2.01, "share_of_its_oxygens_on_Si": 0.57, "share_of_its_oxygens_on_Hf": 0.29}}, "Si_O_Si_bridges": 36, "oxygens_on_one_Si": 24, "O_O_bonds": 0}, "HSE06_on_that_structure": {"vacuum_step_hafnia_less_silica_eV": -0.951, "slab_gap_eV": 3.566}, "structure_from_the_learned_potentials": {"cell_angstrom": [10.5, 10.5, 31.0], "elements": "O Si Si Si O O O Si O O O O O O O Si O O Si Si O O Si O O Si O O Si O Si O Si O Si O O O Si O O O O O Si Si O O O Si O O O O Si O O Si O O O O O Si O Si O Si Si Si O O O O Hf O O O Hf Hf O Hf O Hf Hf O O Hf O O O O Hf O O O O Hf Hf O O O Hf O O Hf O O O O Hf O Hf Hf O O Hf Hf Hf O O O O O O O O O Hf O O Hf Hf Hf Hf O O O O Hf O O O O O Sn O Sn Sn O O O O O Sn O O Sn O O O Sn O Sn O Sn O O O O Sn Sn O O O O Sn O Sn O", "tags": "000101011001010100111011011100010111100000010000100101010111101011000101121212111112222212121112122222221121222112121211212212111121221211222111111111111111111111111111111111111111", "positions_angstrom": [[7.743, 0.365, 5.738], [9.655, 6.299, 8.357], [7.18, 1.645, 6.614], [9.851, 7.423, 11.24], [1.966, 5.513, 5.94], [2.556, 3.986, 9.792], [10.245, 7.582, 7.572], [1.574, 9.217, 10.427], [1.144, 1.863, 11.309], [6.762, 8.245, 5.544], [7.498, 1.3, 8.192], [0.159, 10.068, 10.448], [8.402, 5.485, 7.707], [2.756, 10.398, 14.706], [0.429, 5.288, 8.279], [6.624, 0.646, 16.687], [3.124, 0.401, 6.965], [3.268, 7.054, 7.703], [9.313, 7.296, 14.26], [0.262, 1.114, 10.109], [6.322, 5.841, 11.82], [9.973, 4.476, 5.987], [5.239, 6.918, 11.314], [7.194, 10.049, 12.893], [5.882, 6.712, 7.531], [3.764, 6.66, 13.907], [5.998, 8.329, 11.227], [7.256, 10.324, 10.285], [1.796, 0.036, 7.835], [5.55, 1.588, 6.414], [4.544, 6.226, 8.289], [2.455, 9.904, 11.62], [3.195, 3.532, 8.381], [9.382, 6.537, 9.934], [1.16, 3.774, 16.734], [9.374, 1.881, 10.021], [6.636, 3.954, 14.163], [1.057, 1.199, 8.729], [6.973, 10.341, 8.74], [4.412, 6.795, 5.405], [4.245, 4.676, 7.907], [9.366, 8.758, 5.553], [4.045, 2.17, 8.49], [7.222, 2.999, 11.03], [7.913, 9.271, 6.133], [8.308, 4.665, 6.309], [7.144, 5.593, 5.506], [2.264, 9.379, 8.88], [1.921, 4.748, 12.439], [2.872, 6.86, 6.125], [5.365, 10.351, 8.382], [4.658, 6.502, 9.86], [7.734, 9.245, 7.782], [3.982, 7.003, 12.332], [6.051, 6.814, 5.92], [9.642, 4.047, 11.349], [7.751, 3.126, 6.283], [7.275, 9.268, 11.512], [10.232, 6.635, 15.411], [2.967, 0.15, 17.598], [2.162, 2.408, 16.536], [1.903, 3.441, 7.369], [8.702, 8.539, 11.345], [0.908, 4.65, 6.846], [9.896, 6.855, 12.759], [3.146, 3.883, 13.075], [0.64, 10.018, 6.864], [0.274, 8.526, 6.372], [4.538, 0.976, 7.532], [8.758, 2.642, 11.336], [1.712, 7.989, 5.735], [0.923, 7.779, 10.819], [8.552, 5.764, 19.875], [2.28, 5.76, 23.774], [10.204, 2.284, 21.462], [10.254, 2.265, 23.567], [0.85, 7.552, 21.961], [2.281, 9.26, 23.777], [4.883, 2.217, 21.424], [4.814, 5.679, 21.485], [6.391, 2.244, 20.06], [9.901, 5.854, 21.402], [8.901, 0.59, 21.794], [3.747, 9.259, 25.174], [6.411, 0.516, 24.072], [7.526, 2.267, 23.775], [4.999, 5.765, 23.59], [6.411, 7.514, 24.073], [3.904, 1.608, 19.606], [5.042, 0.513, 25.547], [0.916, 5.938, 20.01], [7.857, 4.016, 25.591], [10.081, 9.337, 21.434], [6.118, 4.039, 21.932], [3.631, 3.877, 21.32], [7.524, 9.266, 23.778], [3.426, 5.964, 19.852], [3.747, 2.259, 25.174], [9.004, 2.264, 25.155], [10.296, 7.515, 25.522], [7.856, 0.517, 25.59], [10.252, 5.764, 23.567], [3.746, 5.759, 25.172], [4.998, 9.265, 23.591], [3.515, 3.97, 18.382], [2.345, 0.416, 20.312], [2.599, 7.509, 25.591], [10.316, 0.793, 17.297], [2.599, 4.009, 25.59], [5.042, 7.511, 25.548], [1.167, 0.509, 24.055], [0.957, 0.482, 21.926], [2.206, 7.545, 20.433], [1.167, 4.009, 24.053], [5.519, 7.52, 18.403], [2.598, 0.509, 25.595], [7.536, 3.984, 20.024], [9.004, 5.763, 25.155], [2.021, 4.17, 20.003], [0.917, 4.08, 21.838], [10.297, 4.011, 25.523], [1.157, 9.235, 20.008], [10.294, 0.514, 25.523], [5.042, 4.013, 25.549], [6.135, 7.379, 21.76], [5.0, 2.266, 23.592], [7.879, 3.76, 18.063], [8.324, 7.919, 18.037], [4.997, 9.199, 21.474], [5.644, 4.963, 16.77], [2.282, 2.258, 23.777], [7.312, 7.388, 19.685], [1.166, 7.51, 24.053], [9.003, 9.264, 25.155], [7.589, 0.575, 20.245], [7.526, 5.765, 23.776], [8.857, 7.724, 21.28], [1.348, 2.185, 20.149], [7.857, 7.514, 25.589], [6.411, 4.015, 24.073], [10.252, 9.264, 23.567], [3.058, 7.396, 17.462], [8.924, 3.971, 21.574], [6.182, 0.492, 21.929], [6.511, 9.334, 20.052], [1.425, 0.336, 16.085], [10.257, 3.314, 16.057], [1.483, 7.099, 16.103], [6.142, 3.963, 12.295], [5.62, 1.915, 16.879], [9.286, 8.91, 14.517], [3.619, 7.538, 21.823], [2.572, 2.504, 13.674], [1.899, 5.145, 16.382], [9.377, 9.515, 17.73], [3.675, 0.415, 21.768], [6.004, 5.472, 19.752], [1.947, 0.72, 13.066], [0.683, 3.756, 18.322], [2.428, 7.374, 14.421], [0.695, 8.945, 16.812], [1.034, 3.916, 10.966], [9.238, 9.911, 19.667], [3.863, 2.117, 17.663], [9.038, 2.187, 19.75], [4.297, 9.016, 17.795], [7.653, 0.844, 15.46], [8.955, 1.793, 12.673], [3.693, 9.148, 19.778], [4.297, 3.448, 12.004], [9.384, 2.602, 17.742], [6.381, 5.649, 15.117], [5.042, 7.073, 14.809], [0.272, 0.656, 14.306], [3.798, 4.993, 14.086], [7.844, 6.688, 14.444], [4.524, 5.766, 18.118], [7.715, 0.538, 17.954], [8.741, 0.247, 13.915], [5.707, 9.806, 16.691]]}, "structure_after_r2SCAN": {"cell_angstrom": [10.5, 10.5, 31.0], "elements": "O Si Si Si O O O Si O O O O O O O Si O O Si Si O O Si O O Si O O Si O Si O Si O Si O O O Si O O O O O Si Si O O O Si O O O O Si O O Si O O O O O Si O Si O Si Si Si O O O O Hf O O O Hf Hf O Hf O Hf Hf O O Hf O O O O Hf O O O O Hf Hf O O O Hf O O Hf O O O O Hf O Hf Hf O O Hf Hf Hf O O O O O O O O O Hf O O Hf Hf Hf Hf O O O O Hf O O O O O Sn O Sn Sn O O O O O Sn O O Sn O O O Sn O Sn O Sn O O O O Sn Sn O O O O Sn O Sn O", "tags": "000101011001010100111011011100010111100000010000100101010111101011000101121212111112222212121112122222221121222112121211212212111121221211222111111111111111111111111111111111111111", "positions_angstrom": [[7.743, 0.365, 5.738], [9.655, 6.299, 8.357], [7.18, 1.645, 6.614], [9.993, 7.373, 11.212], [1.966, 5.513, 5.94], [2.56, 4.02, 9.788], [10.245, 7.582, 7.572], [1.71, 9.138, 10.419], [1.35, 1.794, 11.318], [6.762, 8.245, 5.544], [7.498, 1.3, 8.192], [0.345, 10.036, 10.579], [8.402, 5.485, 7.707], [3.132, 10.072, 14.48], [0.429, 5.288, 8.279], [6.93, 0.088, 16.5], [3.124, 0.401, 6.965], [3.268, 7.054, 7.703], [9.523, 7.027, 14.306], [0.401, 1.063, 10.169], [6.475, 5.624, 11.468], [9.973, 4.476, 5.987], [5.414, 6.804, 11.233], [7.437, 9.814, 12.932], [5.882, 6.712, 7.531], [4.076, 6.411, 13.934], [6.231, 8.176, 11.183], [7.293, 10.272, 10.286], [1.796, 0.036, 7.835], [5.55, 1.588, 6.414], [4.544, 6.226, 8.289], [2.732, 9.752, 11.517], [3.195, 3.532, 8.381], [9.431, 6.485, 9.953], [1.483, 3.091, 16.452], [9.508, 1.803, 10.083], [6.969, 3.772, 13.87], [1.057, 1.199, 8.729], [6.973, 10.341, 8.74], [4.412, 6.795, 5.405], [4.245, 4.676, 7.907], [9.366, 8.758, 5.553], [4.045, 2.17, 8.49], [7.361, 2.722, 11.046], [7.913, 9.271, 6.133], [8.308, 4.665, 6.309], [7.144, 5.593, 5.506], [2.264, 9.379, 8.88], [2.08, 4.577, 12.542], [2.872, 6.86, 6.125], [5.365, 10.351, 8.382], [4.627, 6.552, 9.849], [7.734, 9.245, 7.782], [4.316, 6.877, 12.41], [6.051, 6.814, 5.92], [9.744, 3.925, 11.484], [7.751, 3.126, 6.283], [7.446, 9.177, 11.469], [10.441, 6.163, 15.303], [3.321, -0.57, 17.351], [2.466, 1.713, 16.321], [1.903, 3.441, 7.369], [8.916, 8.554, 11.281], [0.908, 4.65, 6.846], [10.081, 6.871, 12.752], [3.342, 3.675, 13.03], [0.64, 10.018, 6.864], [0.274, 8.526, 6.372], [4.538, 0.976, 7.532], [8.897, 2.489, 11.433], [1.712, 7.989, 5.735], [1.051, 7.691, 10.757], [9.001, 5.012, 19.592], [2.764, 5.014, 23.453], [10.655, 1.53, 21.135], [10.737, 1.519, 23.246], [1.318, 6.807, 21.63], [2.765, 8.515, 23.456], [5.335, 1.47, 21.121], [5.273, 4.945, 21.202], [6.838, 1.496, 19.773], [10.375, 5.119, 21.093], [9.384, -0.163, 21.458], [4.23, 8.513, 24.853], [6.895, -0.23, 23.751], [8.01, 1.521, 23.454], [5.482, 5.019, 23.269], [6.895, 6.768, 23.751], [4.335, 0.907, 19.313], [5.525, -0.233, 25.226], [1.371, 5.21, 19.681], [8.341, 3.27, 25.27], [10.543, 8.6, 21.077], [6.598, 3.315, 21.608], [4.097, 3.131, 21.01], [8.007, 8.52, 23.456], [3.875, 5.205, 19.613], [4.23, 1.513, 24.853], [9.487, 1.518, 24.834], [10.78, 6.769, 25.2], [8.339, -0.229, 25.269], [10.736, 5.018, 23.246], [4.229, 5.013, 24.851], [5.482, 8.519, 23.27], [3.856, 3.289, 18.054], [2.802, -0.322, 20.01], [3.082, 6.763, 25.269], [10.585, 0.112, 16.942], [3.082, 3.264, 25.269], [5.526, 6.765, 25.226], [1.651, -0.236, 23.734], [1.43, -0.252, 21.599], [2.67, 6.82, 20.096], [1.65, 3.263, 23.731], [5.931, 6.807, 18.044], [3.082, -0.237, 25.274], [7.98, 3.243, 19.765], [9.487, 5.017, 24.833], [2.452, 3.43, 19.71], [1.386, 3.341, 21.52], [10.781, 3.265, 25.202], [1.626, 8.508, 19.697], [10.778, -0.232, 25.202], [5.526, 3.267, 25.227], [6.607, 6.621, 21.451], [5.483, 1.52, 23.27], [8.227, 3.057, 17.773], [8.689, 7.158, 17.707], [5.46, 8.466, 21.167], [5.999, 4.285, 16.494], [2.765, 1.512, 23.455], [7.771, 6.642, 19.395], [1.65, 6.764, 23.731], [9.486, 8.518, 24.834], [8.035, -0.179, 19.935], [8.009, 5.019, 23.454], [9.327, 6.984, 20.948], [1.783, 1.447, 19.797], [8.34, 6.768, 25.268], [6.895, 3.269, 23.752], [10.736, 8.518, 23.246], [3.344, 6.68, 17.382], [9.404, 3.216, 21.274], [6.657, -0.252, 21.616], [6.978, 8.566, 19.77], [1.772, -0.362, 15.89], [10.602, 2.637, 15.734], [1.742, 6.428, 16.031], [6.213, 3.819, 12.105], [5.938, 1.345, 16.698], [9.415, 8.605, 14.886], [4.085, 6.827, 21.498], [2.825, 2.29, 13.658], [2.172, 4.479, 16.044], [9.624, 8.81, 17.283], [4.146, -0.324, 21.463], [6.441, 4.755, 19.438], [2.258, 0.523, 12.972], [1.007, 3.088, 18.031], [2.699, 7.031, 14.446], [1.086, 8.297, 16.644], [1.13, 3.831, 11.06], [9.678, 9.145, 19.283], [4.161, 1.416, 17.402], [9.459, 1.465, 19.425], [4.691, 8.282, 17.47], [8.008, 0.593, 15.396], [9.2, 1.575, 12.704], [4.175, 8.456, 19.46], [4.384, 3.247, 11.845], [9.729, 1.926, 17.411], [6.688, 5.313, 15.033], [5.288, 6.745, 14.955], [0.589, 0.05, 14.052], [4.16, 4.741, 13.962], [8.028, 6.467, 14.31], [4.94, 5.044, 17.905], [8.003, -0.232, 17.726], [9.05, -0.036, 13.873], [6.015, 9.247, 16.375]]}, "run_times": ["melt and quench of 2 cells with the learned potential PET-MAD, 64 runs (180 atoms): 2,368 to 6,278 s each on 4 vCPUs (AMD EPYC, Intel Xeon).", "r²SCAN relaxation, 126 runs (180 atoms): 95 to 953 s each on 16 vCPUs (AMD EPYC, Intel Xeon).", "HSE06 single point, 4 runs (180 atoms): 495 to 912 s each on 16 vCPUs (AMD EPYC, Intel Xeon)."]}